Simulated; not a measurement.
{"step": "H2O* → OH* + H*", "covered_by": "O*, 17 in the cell, or 15.2 a nm²", "face": "Mo(110)", "about": "Part of a network of reactions for the thermal atomic layer deposition of Mo on itself. The slab was cut from the crystal at rev-vdW-DF2's lattice (a = 3.149 Å), and is 6.7 Å thick, with its lowest 50% of atoms held. In rev-vdW-DF2's tests of this slab with Cl, CO and an adatom, a finer k-mesh than the energies' moved an energy of adsorption by up to 0.03 eV (1.5%), a wider cell (where the site was the same) by 0.02 eV (0.8%), and more held layers by 0.02 eV (0.9%), where the percentages are of those energies' mean size. ", "method": "Plane-wave PAW DFT in our DFT code. rev-vdW-DF2 made the structures and vibrations, from starts that learned potentials proposed, and r²SCAN+rVV10, optB88-vdW and RPBE are single points on those structures. optB88-vdW is close kin to rev-vdW-DF2, so their agreement shows little. RPBE has no dispersion, so it binds large fragments too weakly, to the slab and to each other. A star marks what is adsorbed. Energies are electronic, with no zero-point energy unless they say so. PET-MAD ran with D3 dispersion. The slab is Mo64, with its lowest 32 atoms held, in a cell of 1.12 nm² by 22.5 Å, with a dipole correction. Its k-mesh is 2×2 shifted for structures and 3×3 for energies, which are extrapolated from a Gaussian smearing of 0.2 eV. Each energy had a search for lower electronic states. rev-vdW-DF2's also tested for a magnet, and the other methods have spin only where it found one. In a bond or a structure the slab's atoms are marked (s) and the layer's (l), and z is from the slab's highest atom under the layer alone. Atoms count as bonded within 1.22 times the sum of their covalent radii plus 0.1 Å, and hollows of different stacking aren't told apart. Wavenumbers are with the slab held still, so by the reduced mass the stretch of a bond to one of its atoms is too low, by up to about half where that atom is much the lighter. The layer is held still too, so the stretch of a heavy atom's bond to one of its light atoms can be several times too low. The layer's copies are spectators, and whatever the equation names is added to them. Every structure has that same count, which stay whole on the slab but are arranged anew, and its energy is taken against the layer alone, as its own search arranged it, which needn't be the lowest way. What is added can squeeze the spectators into the rest of a small cell, which can cost more than on a wide face at this coverage. Only a metal atom that is added, bare or in a complex, may bond to spectators, and not if one of its ligands is their like. Any other bond to one counts as another species, and so as another step. Whether such a layer would form, or last at a process's temperature, isn't tested here. Each reactant and product is at its lowest found, in a cell of its own with the whole layer.", "the_layer_alone_in_rev-vdW-DF2": {"copies_by_their_bonds": {"O to 3 Mo": 12, "O to 4 Mo": 4, "O to 5 Mo": 1}, "copies_under_a_slab_atom": 1, "it_rebuilds_the_face": "It moves atoms of the slab by up to about 1.1 Å."}, "search": "The learned potential PET-MAD began 18 scans and 40 guesses with the bonds half made, tried tops in 112 further arrangements of the spectators, and refined the lowest. DFT tried 2 of its lowest paths, and a lower one may exist. Moves between sites, of the spectators too, are taken to be faster than the step.", "known_errors": ["Against 15 barriers of small molecules on Ru, Rh, Ir and NiAl, derived from measurements (three are those of functionals that match molecular beams, one of them RPBE), the mean absolute error was 0.41 eV (46% of the mean size) in rev-vdW-DF2, 0.50 (55%) in r²SCAN+rVV10, 0.35 (39%) in optB88-vdW and 0.16 (18%) in RPBE. On average rev-vdW-DF2 put the 7 from the gas 0.56 eV (77%) too low, the 5 splittings on the surface 0.29 eV (31%) too low and the 3 recombinations 0.28 eV (22%) too high. In rev-vdW-DF2, 29 differences between them of over 0.2 eV (0.87 on average) were 58% off, and 86% had the right sign. So rev-vdW-DF2 missed our pass mark (0.2 eV and 25%, with differences under 50% off and 85% right in sign). RPBE met it. Trends between faces are barely tested. No measured case had a halogen, a precursor or a large ligand, or was on Mo or a silicide.", "That check is of clean faces. Among spectators only two values were checked, water's binding among O on Ru and CO's barrier to burning among O on Rh (with 0.44 of a layer, against the measured 0.5), and the mean absolute error was 0.18 eV (20% of the mean size) in rev-vdW-DF2, 0.33 (37%) in r²SCAN+rVV10, 0.18 (21%) in optB88-vdW and 0.27 (30%) in RPBE. These are too few for a pass.", "A lower arrangement may exist. A fragment that is no step's reactant has seldom had such a start.", "Of 161 random states and tops on covered faces, a search twice as long from another seed found one lower by over 0.1 eV for 29 (18%), by 1.12 eV at most, and only a higher one for 25. It found one for 1 of the 2 that had none.", "In 14 random cases with no spin in the narrower cells, VASP's r²SCAN+rVV10 gave the saddles' heights over their two ends within 0.008 eV of this program's on average (1.0% of their mean size), and 0.04 eV at worst."], "outcome": "The top is a saddle that was converged on DFT's forces, with a negative curvature along its mode. DFT relaxations from its two sides gave the structures before and after it. Those could stop at 0.05 eV/Å, so either may be a shelf and no true minimum.", "top_above_the_reactants_eV": {"covered": {"rev-vdW-DF2": 4.06, "r²SCAN+rVV10": 4.42, "optB88-vdW": 4.05, "RPBE": 4.07, "range": "0.37 eV, 9% of their mean size (0.37 eV without RPBE)"}, "clean": {"rev-vdW-DF2": 0.37, "r²SCAN+rVV10": 0.37, "optB88-vdW": 0.4, "RPBE": 0.54}}, "top_above_the_free_molecule_eV": {"covered": {"rev-vdW-DF2": 3.16, "r²SCAN+rVV10": 3.37, "optB88-vdW": 3.11, "RPBE": 3.6, "range": "0.49 eV, 15% of their mean size (0.26 eV without RPBE)", "signs": "agree"}, "clean": {"rev-vdW-DF2": -0.31, "r²SCAN+rVV10": -0.43, "optB88-vdW": -0.28, "RPBE": 0.25}}, "top_above_the_products_eV": {"covered": {"rev-vdW-DF2": 3.14, "r²SCAN+rVV10": 3.41, "optB88-vdW": 3.14, "RPBE": 3.09, "range": "0.32 eV, 10% of their mean size (0.27 eV without RPBE)"}, "clean": {"rev-vdW-DF2": 1.81, "r²SCAN+rVV10": 1.95, "optB88-vdW": 1.86, "RPBE": 1.71}}, "reaction_energy_eV": {"covered": {"rev-vdW-DF2": 0.92, "r²SCAN+rVV10": 1.01, "optB88-vdW": 0.91, "RPBE": 0.99, "range": "0.10 eV, 10% of their mean size (0.10 eV without RPBE)", "signs": "agree"}, "clean": {"rev-vdW-DF2": -1.43, "r²SCAN+rVV10": -1.58, "optB88-vdW": -1.45, "RPBE": -1.17}}, "rise_of_the_top_from_the_clean_face_eV": {"rev-vdW-DF2": 3.47, "r²SCAN+rVV10": 3.79, "optB88-vdW": 3.4, "RPBE": 3.35, "range": "0.44 eV, 13% of their mean size (0.39 eV without RPBE)", "signs": "agree"}, "rates": {"about": "By transition-state theory, at kT/h over the highest in free energy of the top and the two sides, with no tunnelling, diffusion or count of equivalent paths. Where two fragments meet, a constant is per site, and is to be multiplied by both coverages. The adsorbate's atoms vibrate harmonically on a rigid slab, with imaginary modes and those under 50 cm⁻¹ raised to that, which understates the entropy of what is loosely bound. They leave out the layer's own vibrations and the entropy of its arrangements.", "°C": [200, 300, 400], "forward": {"rev-vdW-DF2_zero_point_change_to_the_top_eV": -0.18, "rev-vdW-DF2_prefactor_over_the_top_at_300_°C_per_s": "1.6e+12", "log10_rate_constant_per_s": {"rev-vdW-DF2": [-29.2, -21.9, -16.9], "r²SCAN+rVV10": [-33.0, -25.1, -19.6], "optB88-vdW": [-29.1, -21.9, -16.8], "RPBE": [-29.3, -22.1, -17.0], "range": [3.9, 3.2, 2.8], "range_without_RPBE": [3.9, 3.2, 2.8]}}, "backward": {"rev-vdW-DF2_zero_point_change_to_the_top_eV": -0.09, "rev-vdW-DF2_prefactor_over_the_top_at_300_°C_per_s": "8.5e+12", "log10_rate_constant_per_s": {"rev-vdW-DF2": [-19.7, -13.9, -9.9], "r²SCAN+rVV10": [-22.5, -16.3, -11.9], "optB88-vdW": [-19.6, -13.9, -9.9], "RPBE": [-19.1, -13.4, -9.5], "range": [3.4, 2.9, 2.4], "range_without_RPBE": [2.9, 2.4, 2.0]}}, "from_the_gas": {"about": "Of an ideal gas that is trapped at every collision, and then either leaves or takes this step, on 15 sites a nm². It assumes a free way to where the path begins, which may be a ready hole in the layer, so the real chance may be orders of magnitude lower.", "collisions_per_site_and_s_at_10_Pa": [19000.0, 17000.0, 16000.0], "log10_chance_per_collision_if_the_way_in_is_free": {"rev-vdW-DF2": [-36.2, -30.4, -26.4], "r²SCAN+rVV10": [-38.4, -32.3, -27.9], "optB88-vdW": [-35.7, -30.0, -26.0], "RPBE": [-40.9, -34.3, -29.6], "range": [5.2, 4.3, 3.6], "range_without_RPBE": [2.7, 2.3, 1.9]}}}, "in_rev-vdW-DF2": {"apart": {"H2O*": "O to 1 Mo", "H*": "H to 4 Mo", "OH*": "O to 1 Mo"}, "along_the_path": {"before": {"eV_against_the_top_on_the_structures_mesh": -2.05, "parting_O1–H2_Å": 1.01, "bonded": "O to 1 Mo"}, "top": {"eV_against_the_top_on_the_structures_mesh": 0.0, "parting_O1–H2_Å": 1.46, "bonded": "O to 1 Mo; H to 2 Mo"}, "after": {"eV_against_the_top_on_the_structures_mesh": -0.9, "parting_O1–H2_Å": 2.55, "bonded": "O to 1 Mo; H to 4 Mo"}}, "at_the_top": {"bonds_to_the_slab_Å": {"O1–Mo(s)": [2.04], "H2–Mo(s)": [1.98, 2.14]}, "own_bonds_Å": {"O1–H3": 0.98}, "bader_charge_e": -0.38, "bader_charges_e": {"O1": -0.96, "H2": 0.02, "H3": 0.57}, "work_function_eV": {"the_layer_alone": 6.29, "with_it": 6.4}, "wavenumbers_cm-1": "1283i 219 230 485 502 758 952 1163 3604", "to_the_nearest_spectators_Å": ["H2–O(l) 2.05", "O1–O(l) 2.58", "O1–O(l) 2.63"], "structure_Å": "O1 0.00 0.00 1.93; H2 0.59 0.76 0.83; H3 0.74 -0.55 2.25; Mo(s) -0.64 -0.60 0.09; Mo(s) 1.87 0.36 -0.85; O(l) 0.38 2.68 1.54; O(l) -2.23 0.39 0.69; O(l) 1.30 -1.48 0.18"}}, "notes_on_the_results": {"doubts": ["H2O*, with the layer, moves an atom of the slab by about 1.19 Å, so it doesn't simply lie on the face as that was cut.", "H*, with the layer, moves an atom of the slab by about 1.12 Å, so it doesn't simply lie on the face as that was cut.", "OH*, with the layer, moves an atom of the slab by about 1.37 Å, so it doesn't simply lie on the face as that was cut.", "The top, with the layer, moves an atom of the slab by about 1.14 Å, so it doesn't simply lie on the face as that was cut."]}, "run_times": ["a search for a fragment's layers with the learned potential PET-MAD (89 atoms): 1,288 s on 16 vCPUs (AMD EPYC).", "anneals by molecular dynamics, and relaxations with a learned potential, and not DFT (81 atoms): 111 s on one shared H100.", "relaxations with a learned potential, and not DFT (81 atoms): 2 s on one shared H100.", "rev-vdW-DF2 relaxation of a slab in our DFT code, 5 runs (81 atoms): 48 to 149 s each on 16 vCPUs (AMD EPYC, Intel Xeon).", "rev-vdW-DF2 single point on a slab in our DFT code, with a search for lower electronic states, 3 runs (81 to 84 atoms): 49 to 306 s each on 16 vCPUs (AMD EPYC, Intel Xeon).", "a search for a fragment's poses with the learned potential PET-MAD (67 atoms): 46 s on 16 vCPUs (AMD EPYC).", "a search for a step's saddles with the learned potential PET-MAD, 2 runs (67 to 84 atoms): 572 to 1,797 s each on 16 vCPUs (AMD EPYC).", "a search for a fragment's poses among spectators with the learned potential PET-MAD (84 atoms): 655 s on 16 vCPUs (Intel Xeon).", "rev-vdW-DF2 search for a saddle and its ends in our DFT code, with the learned potential PET-MAD choosing the steps (84 atoms): 1,176 s on 16 vCPUs (AMD EPYC).", "r²SCAN+rVV10 single point on a slab in our DFT code, with a search for lower electronic states, 2 runs (81 to 84 atoms): 146 to 338 s each on 16 vCPUs (AMD EPYC).", "optB88-vdW single point on a slab in our DFT code, with a search for lower electronic states, 2 runs (81 to 84 atoms): 61 to 68 s each on 16 vCPUs (AMD EPYC).", "RPBE single point on a slab in our DFT code, with a search for lower electronic states, 2 runs (81 to 84 atoms): 39 to 43 s each on 16 vCPUs (AMD EPYC).", "rev-vdW-DF2 force constants of an adsorbate by finite differences in our DFT code (84 atoms): 306 s on 16 vCPUs (AMD EPYC)."]}